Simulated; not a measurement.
{"formula": "Cs2CaAt2Cl2", "space_group": "I4/mmm", "property": "band gap", "method": {"name": "HSE06, without phonons or spin–orbit coupling, but for the values that name the coupling", "program": "dft", "known_error": "We have no test against measurement on compounds of At, and in our tests on ten ionic halides to which it gave 4 to 6 eV, HSE06 was 1.1 to 2.6 eV narrower than the measured band gap."}, "notes": ["The change that spin–orbit coupling makes to the gap is from HSE06 made self-consistent with it.", "The remaining notes are on the crystal's structure and ground state.", "Nearly all the compounds of At from which the hull is built are copies of like elements' compounds, so a missing competing phase is likelier than usual.", "Spin–orbit coupling, left out unless a result names it, is strong in At. In our r²SCAN tests it raised four astatides' formation energies by 0.2 eV per At atom, lowered KAtF₄'s by as much, and narrowed the astatides' gaps by up to 0.9 eV."], "structure": {"cell": {"a": 5.464, "c": 19.151}, "sites": [["Cs", "4e", 0, 0, 0.3718], ["Ca", "2a", 0, 0, 0], ["At", "4e", 0, 0, 0.1679], ["Cl", "4c", 0, 0.5, 0]], "relaxed_in": "r²SCAN+rVV10", "starting_structure": "a guess, made by putting other elements into another crystal's structure, with its cell estimated from like compounds, by learned potentials and a fit to DFT's volumes"}, "values": {"band_gap_eV": 4.62, "gap_type": "direct", "valence_top_at": "Γ", "conduction_bottom_at": "Γ", "least_direct_gap_eV": 4.62, "band_gap_with_spin_orbit_eV": 3.73, "least_direct_gap_with_spin_orbit_eV": 3.73}, "ground_state": {"method": "r²SCAN+rVV10", "program": "dft", "energy_above_hull_meV_per_atom": 0, "band_gap_eV": 4.23, "band_gap_with_spin_orbit_eV": 3.41, "magnetic_order": "none"}, "run_times": {"this_property": ["HSE06 single point with band energies (7 atoms, 25 k-points, bands at 4 k-points): 23 s on 16 vCPUs (Intel Xeon).", "HSE06 single point (7 atoms, 3×3×3 k-mesh): 18 s on 16 vCPUs (Intel Xeon).", "HSE06+SOC single point (7 atoms, 3×3×3 k-mesh): 75 s on 16 vCPUs (Intel Xeon).", "Together these used 31 vCPU-minutes."]}}